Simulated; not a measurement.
{"formula": "La2Co2In", "space_group": "Pbam", "property": "orbital make-up of the electronic states", "method": {"name": "r²SCAN, with Löwdin's projections of the states", "program": "our DFT code", "known_error": "In our tests on 61 crystals, our DFT code and VASP agreed within 0.05 eV on a centre and 1 point on a share nine times in ten, but another choice of orbitals often changes a share by 10 to 60% of itself, and typically moves a centre by 0.1 eV, or by 0.3 for an early metal's d and 0.7 for a metal's p."}, "notes": ["Our DFT code projects the states on free atoms' orbitals, made orthogonal by Löwdin's method, and our own script averages over energy, so counts and shares are approximate.", "A shell's centre is the mean energy of the middle 80% of its filled states, over all its element's atoms, and its marks are the means around their 10% and 90% points. Its count includes its share of the bonds, so a formally empty shell has one too.", "Energies are from the Fermi level, and states are counted down to −12 eV, or −17 for La 5d, In 5s and In 5p. A shell may have gaps between its marks, so its centre is a mean and needn't be a level. Weight in a distant band can pull a mark far out, and the centre too.", "Densities of states are of both spins, and are converged to about 5%, except beside narrow peaks and in dips. Those at the Fermi level are averaged over about 0.1 eV, so beside a steep edge they take in its tail.", "The rest of the states lies in shells that aren't named, such as most elements' outer s, or in no orbital, as between the atoms. Most metals' empty p shells aren't projected on, so their neighbours' counts and shares take in part of that weight.", "The d shell of La is wide enough to take in part of the neighbours' states, so its weight in the filled states and at the Fermi level can be too high.", "The f shell of La is empty in the free atom, so its count is mixed in from other states, and its weight in the filled states and at the Fermi level depends much on the projection.", "These states are calculated without spin–orbit coupling, which would split In 5p.", "The remaining notes are on the crystal's structure and ground state.", "r²SCAN puts the magnetic metals Cr, Fe and Co too low in energy beside many of their compounds, so one that has been made can seem unstable, most of all where that element is among its competing phases.", "r²SCAN can give a metal moments that are too large, or that the real one lacks, and can choose the wrong order."], "caution": "The crystal's structure or ground state is in some doubt; see the notes after the results.", "values": {"filled_shells": {"La 5d": {"electrons_per_atom": 2.3, "centre_eV": -1.94, "lower_mark_eV": -4.7, "upper_mark_eV": -0.4}, "La 4f": {"electrons_per_atom": 0.2, "centre_eV": -1.26, "lower_mark_eV": -3.0, "upper_mark_eV": -0.2}, "Co 3d": {"electrons_per_atom": 7.8, "centre_eV": -2.08, "lower_mark_eV": -3.5, "upper_mark_eV": -0.8}, "In 5s": {"electrons_per_atom": 1.2, "centre_eV": -5.44, "lower_mark_eV": -6.2, "upper_mark_eV": -2.8}, "In 5p": {"electrons_per_atom": 2.2, "centre_eV": -1.59, "lower_mark_eV": -4.2, "upper_mark_eV": -0.3}}, "states_at_the_fermi_level_per_eV_per_atom": 0.69, "mean_states_per_eV_per_atom_in_ranges_from_the_fermi_level": {"−1.5 to 0 eV": 1.12, "−0.3 to 0 eV": 0.81, "0 to 0.3 eV": 0.67, "0 to 1.5 eV": 0.99}, "shares_at_the_fermi_level_percent": {"Co 3d": 34, "La 5d": 32, "In 5p": 17, "La 4f": 5, "In 5s": 1, "the rest": 12}, "states_at_the_fermi_level_per_eV_per_atom_of_its_element": {"La 5d": 0.55, "La 4f": 0.084, "Co 3d": 0.59, "In 5s": 0.024, "In 5p": 0.59}}, "structure": {"cell": {"a": 7.43, "b": 15.323, "c": 4.151}, "sites": [["La", "4g", 0.1044, 0.2167, 0], ["La", "4g", 0.244, 0.4657, 0], ["Co", "4h", 0.0256, 0.0722, 0.5], ["Co", "4h", 0.1828, 0.8214, 0.5], ["In", "4h", 0.0767, 0.6333, 0.5]], "relaxed_in": "r²SCAN", "starting_structure": "a guess, made by putting other elements into another crystal's structure, and relaxing or resizing it with learned potentials"}, "ground_state": {"method": "r²SCAN", "program": "our DFT code", "energy_above_hull_meV_per_atom": 103, "magnetic_order": "antiferromagnetic"}, "notes_on_the_results": {"notes": ["Within 1.5 eV of the Fermi level the density of states, per eV and atom and averaged over about 0.1 eV, is highest (1.61) at −1.15 eV. Within 1.5 eV of the Fermi level it is lowest (0.64) at +0.20 eV.", "The remaining notes are on the crystal's structure and ground state.", "Another structure of this formula, one from Alexandria in space group Cmmm, lies 42 meV per atom below the crystal."]}, "run_times": {"this_property": ["Our DFT code, r²SCAN single point with density of states (40 atoms, 75 k-points, 360-point k-mesh for the density of states, spin-polarised): 14 min on 16 vCPUs (Intel Xeon)."]}}